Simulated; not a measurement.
{"formula": "CaCrO2I", "space_group": "C2/m", "property": "band gap", "method": {"name": "HSE06, without phonons or spin–orbit coupling, but for the values that name the coupling", "program": "dft", "known_error": "In our tests on 44 magnetic insulators of 3d metals, HSE06 missed the measured gap, mostly an edge of absorption, by 0.7 eV on average, and was usually too wide."}, "notes": ["Excitations within a partly filled d shell can absorb light far below this gap.", "That is with the moments along c, and is only an estimate, since a magnet's band edges may be other states in the two methods.", "Coordinates of k are in the reciprocal axes of the conventional cell.", "The remaining notes are on the crystal's structure and ground state.", "r²SCAN+U can choose the wrong magnetic order, or give one to a crystal that really has none."], "caution": "The crystal's structure or ground state is in some doubt; see the notes after the results.", "structure": {"cell": {"a": 9.776, "b": 4.009, "c": 10.952, "beta": 104.19}, "sites": [["Ca", "4i", 0.0654, 0, 0.2104], ["Cr", "4i", 0.3496, 0, 0.9786], ["O", "4i", 0.1751, 0, 0.037], ["O", "4i", 0.4953, 0, 0.8811], ["I", "4i", 0.1863, 0, 0.6606]], "relaxed_in": "r²SCAN+U (U = 1 eV on Cr)", "starting_structure": "a guess, made by putting other elements into a structure that a learned potential had relaxed, and scaling its cell"}, "values": {"band_gap_eV": 3.49, "gap_type": "indirect", "valence_top_at": "zone-boundary point k = (1, 0, −0.5)", "conduction_bottom_at": "Γ", "least_direct_gap_eV": 3.53, "least_direct_gap_at": "zone-boundary point k = (1, 0, 0)", "band_gap_with_spin_orbit_eV": 3.49, "sizes_of_the_largest_moments_within_atomic_spheres_μB": {"Cr": 2.34}}, "ground_state": {"method": "r²SCAN+U", "program": "dft", "energy_above_hull_meV_per_atom": 124, "band_gap_eV": 2.49, "band_gap_with_spin_orbit_eV": 2.49, "magnetic_order": "antiferromagnetic"}, "notes_on_the_results": {"notes": ["Spin–orbit coupling doesn't change the gap in r²SCAN+U on this structure, and so is taken not to change HSE06's.", "The remaining notes are on the crystal's structure and ground state.", "The crystal's relaxation moved far from the starting structure."]}, "run_times": {"this_property": ["HSE06 single point with band energies (10 atoms, 50 k-points, bands at 7 k-points, spin-polarised): 2.0 min on 16 vCPUs (Intel Xeon)."]}}